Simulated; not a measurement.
{"formula": "Cu2ZrSeS2", "space_group": "C2/m", "property": "relaxed structure and formation energy", "method": {"name": "r²SCAN", "program": "dft", "known_error": "On compounds other than oxides and halides in our tests, it missed measured formation enthalpies by 0.06 eV per atom and volumes by 1.6% on average. Its competing phases and elements may have used any of our builds. Put on one zero, their energies agreed within 0.13 meV per atom in nine of ten, but about one magnetic run in fifty ended in another state."}, "notes": ["A learned potential took the relaxation's first steps, and DFT finished it. No distortion of lower symmetry was looked for, except any that an order of spins or orbitals brings, so the crystal may be unstable against one.", "The hull is built from a list of measured and predicted phases of these elements, in the same method. Most of those were relaxed by a learned potential and then loosely by DFT, which in a few left the potential's cell as it was.", "In our tests the cohesive energies of 22 transition metals missed by 0.4 eV per atom on average, and a compound carries its elements' errors in proportion.", "A label such as Cu1 counts that element's sites, in the structure's order.", "Our list of phases has no other structure of this formula, so none was compared.", "r²SCAN puts Cu's and Ag's filled d levels too high, so such a compound's gap is typically 0.6 to 1.1 eV too narrow, and can close."], "caution": "Some of these results are doubtful; see the notes after them.", "structure": {"cell": {"a": 18.874, "b": 3.809, "c": 6.8, "beta": 98.13}, "sites": [["Cu", "4i", 0.0443, 0, 0.1711], ["Cu", "4i", 0.2931, 0, 0.5617], ["Zr", "4i", 0.3563, 0, 0.9635], ["Se", "4i", 0.2463, 0, 0.2177], ["S", "4i", 0.0801, 0, 0.8468], ["S", "4i", 0.4136, 0, 0.6633]], "relaxed_in": "r²SCAN", "before_relaxation": {"source": "a calculated one from the Open Quantum Materials Database", "space_group": "C2/m", "cell": {"a": 18.987, "b": 3.824, "c": 6.841, "beta": 97.93}, "sites": [["Cu", "4i", 0.044, 0, 0.1709], ["Cu", "4i", 0.2936, 0, 0.5617], ["Zr", "4i", 0.357, 0, 0.963], ["Se", "4i", 0.2461, 0, 0.2157], ["S", "4i", 0.0802, 0, 0.8452], ["S", "4i", 0.4142, 0, 0.6621]]}}, "values": {"formation_energy_eV_per_atom": -0.985, "energy_above_hull_meV_per_atom": 2, "cohesive_energy_eV_per_atom": 4.64, "band_gap_eV": 0.69, "gap_is_direct": false, "least_direct_gap_eV": 0.94, "density_g_per_cm3": 4.96, "volume_Å3_per_atom": 20.16, "magnetic_order": "none", "dimensions_of_bonding": 3, "is_polar": false, "nearest_neighbours_Å": {"Cu–S": 2.28, "Cu–Se": 2.38, "Zr–S": 2.44}, "neighbours": {"Cu1": "4 S (2 at 2.30, 1 at 2.33 and 1 at 2.40 Å), 1 Cu at 2.67 Å and 2 Zr at 2.91 Å [CuS₄ tetrahedron]", "Cu2": "1 S at 2.28 Å, 3 Se (1 at 2.38 and 2 at 2.60 Å), 2 Cu at 2.57 Å and 1 Zr at 2.82 Å [CuSSe₃ tetrahedron, angles 94 to 121°]", "Zr": "3 S (1 at 2.44 and 2 at 2.51 Å), 3 Cu (1 at 2.82 and 2 at 2.91 Å) and 3 Se (2 at 2.87 and 1 at 2.88 Å) [ZrS₃Se₃ octahedron, angles 76 to 101°]", "Se": "3 Cu (1 at 2.38 and 2 at 2.60 Å) and 3 Zr (2 at 2.87 and 1 at 2.88 Å)", "S1": "2 Cu at 2.33 and 2.40 Å and 2 Zr at 2.51 Å", "S2": "3 Cu (1 at 2.28 and 2 at 2.30 Å) and 1 Zr at 2.44 Å"}, "shortest_distances_of_other_pairs_Å": {"Zr–Zr": 3.81}, "lowest_mixture_of_other_formulas": [{"formula": "Cu2ZrS3", "space_group": "C2/m", "share_of_atoms": 0.5, "formation_energy_eV_per_atom": -1.032, "structure_is_by_analogy": true}, {"formula": "Cu2ZrSe2S", "space_group": "C2/m", "share_of_atoms": 0.5, "formation_energy_eV_per_atom": -0.941, "structure_is_from": "OQMD"}], "energy_above_that_mixture_meV_per_atom": 2}, "notes_on_the_results": {"notes": ["With a gap as narrow as this crystal's, r²SCAN can put the wrong valley lowest, as it does in Ge.", "Through its 4 S, Cu1 shares edges with 1 Cu and 2 Zr, and corners with 4 Cu (Cu–S–Cu 112 to 114°) and 2 Zr. Through its 3 Se and 1 S, Cu2 shares a face with 1 Zr, edges with 2 Cu, and corners with 4 Cu (Cu–Se/S–Cu 94 to 114°) and 7 Zr. Through its 3 Se and 3 S, Zr shares a face with 1 Cu, edges with 2 Cu and 4 Zr, and corners with 9 Cu.", "The formation energy is relative to fcc Cu, ω-Zr (lower in r²SCAN than its usual form), trigonal Se and orthorhombic S₈.", "The relaxed crystal is itself among the listed phases, one from OQMD.", "No moments survive from a start with parallel spins.", "The band gap is indirect, from Γ to the zone-boundary point k = (0, 0, 0.5). The least direct gap lies at a point near k = (0.11, 0, 0.24). Here k is in the reciprocal axes of the conventional cell."]}, "run_times": {"relaxation_and_ground_state": ["The learned potential PET-MAD, first guess at the structure, which DFT may not use (12 atoms): 13 s on 4 vCPUs (AMD EPYC).", "r²SCAN single point, 2 runs (12 atoms): 15 s (36 k-points, spin-polarised) and 24 s (160 k-points) on 4 vCPUs (AMD EPYC).", "r²SCAN relaxation (12 atoms, 100 k-points, 6 steps): 15 s on 16 vCPUs (AMD EPYC).", "r²SCAN single point with band energies, 2 runs (12 atoms, 135 k-points): 9 s (bands at 38 k-points) and 15 s (bands at 180 k-points) on 16 vCPUs (AMD EPYC).", "r²SCAN single point with band energies, 3 runs (12 atoms, 135 k-points): from 17 s (bands at 22 k-points) to 19 s (bands at 11 k-points) on 4 vCPUs (AMD EPYC), summing to 53 s.", "Together these used 17 vCPU-minutes."]}}